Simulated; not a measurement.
{"formula": "PbCd3(CO3)4", "space_group": "R32", "property": "spin–orbit splittings at the band edges", "method": {"name": "r²SCAN with spin–orbit coupling", "program": "dft", "known_error": "In our tests on 11 semiconductors with no atom heavier than tellurium, r²SCAN's split-off energies were typically 5% under the measured ones (in Carrier and Wei, arXiv:cond-mat/0403409), while its gaps are usually too narrow, and its spin splittings have had only one test against measurement (Sakano et al., arXiv:1205.3005)."}, "notes": ["The bands, and so the gap, were made self-consistent with spin–orbit coupling, with no atom moved.", "Coordinates of k are in the reciprocal axes of the conventional cell.", "The remaining notes are on the crystal's structure and ground state.", "The gap in r²SCAN is typically 20 to 30% too narrow, by our tests.", "With spin–orbit coupling a gap in r²SCAN is usually too narrow, so it needn't be nearer the real one than the gap without."], "values": {"r²SCAN_gap_without_the_coupling_eV": 4.03, "r²SCAN_gap_with_the_coupling_eV": 3.83, "valence_top_at": "zone-boundary point k = (0, 1, 0.5)", "conduction_bottom_at": "near k = (0, 0.75, 0.5)", "valence_spin_splitting_meV": 0, "valence_spin_splitting_coefficient_α_eV_Å": "under 0.05", "conduction_spin_splitting_meV": 88, "conduction_spin_splitting_coefficient_α_eV_Å": 0.28}, "structure": {"cell": {"a": 10.088, "c": 8.502}, "sites": [["Pb", "3a", 0, 0, 0], ["Cd", "9d", 0.5307, 0, 0], ["C", "3b", 0, 0, 0.5], ["C", "9e", 0.4669, 0, 0.5], ["O", "9e", 0.5946, 0, 0.5], ["O", "9e", 0.8724, 0, 0.5], ["O", "18f", 0.0075, 0.2058, 0.8208]], "relaxed_in": "r²SCAN", "starting_structure": "a calculated one from the Alexandria database"}, "ground_state": {"method": "r²SCAN", "program": "dft", "energy_above_hull_meV_per_atom": 23, "magnetic_order": "none"}, "notes_on_the_results": {"notes": ["Without the coupling, neither edge is a threefold level that lies clear of the other bands, so no split-off energy is given.", "Spins at the valence edge: the band's two branches lie within 1 meV of each other. Near the zone-boundary point k = (0, 1, 0.5) they have no splitting that is linear in k, or one with a coefficient under 0.05 eV Å. The fit gives about 0.005, which is too small to be resolved here.", "Spins at the conduction edge: the band's two branches lie 88 meV apart. The edge lies 0.180 Å⁻¹ from the zone-boundary point k = (0, 1, 0.5), where time reversal makes them meet, and 18 meV lower than the band there. Near that point they part by 2αk, with a linear coefficient α of 0.28 eV Å across [0 0 1] and 0.07 along it. The spins point towards the point or away from it, in a radial pattern. Their component along any one axis makes up at most 38% of their squared length, with each direction of k weighted by its splitting squared. Rashba's pattern makes up 0% of the spins' squared length, with the same weights."]}, "run_times": {"this_property": ["r²SCAN+SOC single point with band energies (20 atoms, 54 k-points, with a search for the band edges over many further k-points): 46 s on 16 vCPUs (Intel Xeon)."]}}